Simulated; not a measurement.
{"formula": "Y2CuSn2", "space_group": "C2/m", "property": "Mössbauer parameters", "of": {"nucleus": "119Sn"}, "method": {"name": "r²SCAN", "program": "dft", "known_error": "In our tests its isomer shifts missed 27 measured ones by 0.12 mm/s on average, and its splittings were typically a quarter off, and too large for tin(II)."}, "notes": ["The parameters are for atoms at rest. Velocities are for the γ ray of 23.87 keV. The splitting has the sign of eQVzz, for the excited level's tabulated quadrupole moment Q of −132 mb (Stone, IAEA, INDC(NDS)-0833, 2021). A site's number counts its element's sites in the structure's order.", "The hyperfine field rests on the calculated magnetic order, leaves out its orbital and dipolar parts, and isn't given as a value. At Sb in Pd₂MnSb it was 15% too large (Phys. Rev. C 13, OSTI 7362589).", "The isomer shift is against CaSnO₃ or SnO₂, from the density at the nucleus by a straight line that is fitted to the measured shifts of 27 sites. How well it ranks similar crystals hasn't been tested.", "Spin–orbit coupling is left out, which can move the gradients at and beside Sn. In our tests it moved some heavy elements' by next to nothing, and Bi's in Bi₂Se₃ by over half.", "The gradients are those of the magnetic state, whose order, uneven filling of the orbitals or slight distortion can give a site a gradient or an asymmetry that the structure's symmetry forbids.", "The remaining notes are on the crystal's structure and ground state.", "r²SCAN can give a metal moments that are too large, or that the real one lacks, and can choose the wrong order."], "values": {"sites": {"Sn1": {"isomer_shift_mm_per_s": 1.76, "quadrupole_splitting_mm_per_s": -1.33, "Vzz_1e21_V_per_m2": 15.9, "asymmetry": 0.19, "Vzz_axis": "along a", "contact_hyperfine_field_T": null}, "Sn2": {"isomer_shift_mm_per_s": 1.79, "quadrupole_splitting_mm_per_s": -1.25, "Vzz_1e21_V_per_m2": 14.4, "asymmetry": 0.55, "Vzz_axis": "towards a neighbouring Sn", "contact_hyperfine_field_T": null}}, "mean_isomer_shift_mm_per_s": 1.78}, "structure": {"cell": {"a": 11.1, "b": 4.438, "c": 10.863, "beta": 117.16}, "sites": [["Y", "4i", 0.0038, 0, 0.3309], ["Y", "4i", 0.1841, 0, 0.1073], ["Cu", "4i", 0.2895, 0, 0.6579], ["Sn", "4i", 0.344, 0, 0.4329], ["Sn", "4i", 0.4716, 0, 0.1198]], "relaxed_in": "r²SCAN", "starting_structure": "a guess, made by putting other elements into a known structure and scaling its cell"}, "ground_state": {"method": "r²SCAN", "program": "dft", "energy_above_hull_meV_per_atom": 58, "magnetic_order": "ferromagnetic", "kind_of_order_is_decided_in_this_method": false}, "notes_on_the_results": {"notes": ["At Sn1 the calculation gives a contact hyperfine field of −3.7 T, counted as positive along the crystal's net spin moment.", "At Sn2 the calculation gives a contact hyperfine field of −2.4 T, counted as positive along the crystal's net spin moment.", "By Löwdin's projections, Sn1's valence shell holds 1.40 s and 3.24 p electrons, of which the p orbital along the axis of Vzz holds 0.93 electrons, and the two across it 1.16 each on average; Sn2's valence shell holds 1.34 s and 3.22 p electrons, of which the p orbital along the axis of Vzz holds 0.92 electrons, and the two across it 1.15 each on average. These counts move charge from anions to cations, so they compare only between sites with like neighbours, and to about 0.03 electron. In our tests such counts followed large changes of a gradient, but not always those of about 10%. In a few test crystals an s electron was worth about +3.6 mm/s of shift, and a p electron −0.4."]}, "run_times": {"this_property": ["r²SCAN single point with electric field gradients, 2 runs (10 atoms, spin-polarised): 2.1 min (960 k-points) and 3.4 min (1,680 k-points) on 16 vCPUs (AMD EPYC).", "r²SCAN single point (10 atoms, 450 k-points, spin-polarised): 78 s on 16 vCPUs (AMD EPYC).", "Together these used 1.8 vCPU-hours."]}}